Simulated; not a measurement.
{"formula": "Na4Ce3YS8", "space_group": "R-3m", "property": "band gap", "method": {"name": "HSE06, without phonons or spin–orbit coupling", "program": "dft", "known_error": "We have no test on such magnets, and in our tests on 44 magnetic insulators of 3d metals HSE06 missed the measured gap by 0.7 eV on average."}, "notes": ["Whether the gap is direct is left open, since the calculated cell is nearly 4 copies of a smaller one, whose bands it folds together.", "The remaining notes are on the crystal's structure and ground state.", "r²SCAN leaves the 4f electron of trivalent Ce at the Fermi level, which can make an insulator a metal. A partly filled 4f shell has several states in r²SCAN, and a calculation can end in one that is up to 0.1 eV per atom above the lowest.", "r²SCAN can choose the wrong magnetic order, or give one to a crystal that really has none."], "caution": "The crystal's structure or ground state is in some doubt; see the notes after the results.", "values": {"band_gap_eV": 2.82, "gap_type": null, "least_direct_gap_eV": null}, "structure": {"cell": {"a": 8.243, "c": 19.865}, "sites": [["Na", "3a", 0, 0, 0], ["Na", "9e", 0.5, 0, 0], ["Ce", "9d", 0.5, 0, 0.5], ["Y", "3b", 0, 0, 0.5], ["S", "6c", 0, 0, 0.2456], ["S", "18h", 0.1623, 0.8377, 0.5773]], "relaxed_in": "r²SCAN", "starting_structure": "a calculated one from the Alexandria database"}, "ground_state": {"method": "r²SCAN", "program": "dft", "energy_above_hull_meV_per_atom": 5, "band_gap_eV": 0.75, "magnetic_order": "ferromagnetic", "kind_of_order_is_decided_in_this_method": false}, "notes_on_the_results": {"notes": ["The remaining notes are on the crystal's structure and ground state.", "The magnetic order is undecided, since the lowest states are too close to rank with confidence.", "The gap depends on the order: in r²SCAN and on the same k-points, another state, with opposed spins and no net moment, has a gap that is 0.06 eV wider."]}, "run_times": {"this_property": ["HSE06 single point with band energies (16 atoms, 3×3×3 k-mesh, bands at 3 k-points, spin-polarised): 6.5 min on 16 vCPUs (Intel Xeon)."]}}